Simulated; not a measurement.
{"formula": "CaPd9In2", "space_group": "P4/mmm", "property": "plasma frequency and Fermi velocity", "method": {"name": "r²SCAN", "program": "The DFT code and BoltzTraP2 26.3.1", "known_error": "In our tests on 28 metals, its plasma frequencies missed the measured ones by 13% in the median and were mostly too high, most of all in the magnets Fe and FeSn, at 1.7 and 2.6 times the measured."}, "notes": ["BoltzTraP2 interpolated the bands from 1734 irreducible k-points. The sums over the Fermi surface are at 300 K, without spin–orbit coupling. The plasma frequency is Drude's, unscreened. All electrons are taken to have one mean free path λ, which isn't calculated. Correlations that make electrons heavier are left out."], "values": {"plasma_frequency_eV": 3.69, "rms_fermi_velocity_1e5_m_per_s": 3.45, "resistivity_times_mean_free_path_1e-16_ohm_m2": 15.1, "lowest_plasma_frequency_eV": 3.29, "highest_plasma_frequency_eV": 3.87, "resistivity_times_mean_free_path_along_best_axis_1e-16_ohm_m2": 14.1, "resistivity_times_mean_free_path_along_worst_axis_1e-16_ohm_m2": 17.5}, "structure": {"cell": {"a": 4.033, "c": 12.08}, "sites": [["Ca", "1a", 0, 0, 0], ["Pd", "1c", 0.5, 0.5, 0], ["Pd", "2e", 0, 0.5, 0.5], ["Pd", "2h", 0.5, 0.5, 0.3352], ["Pd", "4i", 0, 0.5, 0.1754], ["In", "2g", 0, 0, 0.3374]], "relaxed_in": "r²SCAN", "starting_structure": "a calculated one from the Alexandria database"}, "ground_state": {"method": "r²SCAN", "program": "dft", "energy_above_hull_meV_per_atom": 42, "magnetic_order": "none"}, "notes_on_the_results": {"notes": ["The plasma frequency is 3.87 eV in the ab plane and 3.29 along c, with a root mean square of 3.69. On their own k-mesh, these sums have 0.71 states per eV and atom at the Fermi level.", "The resistivity times λ is 14.1 × 10⁻¹⁶ Ω m² in the ab plane and 17.5 along c, with a harmonic mean of 15.1."]}, "run_times": {"this_property": ["r²SCAN single point with band energies (12 atoms, 256 k-points, bands at 50 k-points): 26 s on 4 vCPUs (AMD EPYC).", "r²SCAN single point with band energies, 10 runs (12 atoms, 256 k-points): from 11 s (bands at 115 k-points) to 30 s (bands at 320 k-points) on 16 vCPUs, summing to 3.8 min.", "BoltzTraP2, band interpolation and Boltzmann transport, 5 runs (12 atoms, 10 bands): from 5 s (50 irreducible k-points) to 25 s (1,734 irreducible k-points) on 4 vCPUs (AMD EPYC), summing to 53 s.", "Together these used 66 vCPU-minutes."]}}